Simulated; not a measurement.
{"formula": "InSiTe", "space_group": "R-3m", "property": "point defect", "of": {"defect": "Se on Te's site"}, "method": {"name": "HSE06 supercell at one k-point, with the atoms held where r²SCAN+rVV10 left them after a search in PBEsol, and corrected for its size", "program": "VASP 6.6.1, with our DFT code for the band gap and the permittivities, and pydefect 0.10.1 for the correction"}, "notes": ["Charges from +2 to −2 were calculated, in a supercell of 48 atoms whose images lie 10.9 Å apart. There, at one mean-value k-point, away from Γ, VASP relaxed 15 defect structures with PBEsol, and then, with r²SCAN+rVV10, the best at each charge that the defect held. A relaxation stops, often at its first step in the second functional, once it is predicted to gain under 4 meV more in the first or 8 meV in the second, and that gain is counted. One that runs out of steps may have up to 50 meV left. The size correction (after Kumagai and Oba) uses a static permittivity of 9.0 to 12.2 by axis.", "An electron that might trap itself beside it wasn't sought. Only the nearest neighbours are listed, so longer bonds may be left out.", "The remaining notes are on the crystal's structure and ground state.", "Without spin–orbit coupling, a narrow gap in r²SCAN+rVV10 of a compound of Sb, Te, Hg or Tl can be too wide as well as too narrow.", "With spin–orbit coupling a gap in r²SCAN+rVV10 is usually too narrow, so it needn't be nearer the real one than the gap without."], "caution": "The crystal's structure or ground state is in some doubt; see the notes after the results.", "structure": {"cell": {"a": 4.104, "c": 36.788}, "sites": [["In", "6c", 0, 0, 0.2463], ["Si", "6c", 0, 0, 0.1761], ["Te", "6c", 0, 0, 0.3799]], "relaxed_in": "r²SCAN+rVV10", "starting_structure": "a guess, made by putting other elements into a structure that a learned potential had relaxed, and scaling its cell"}, "values": {"host_band_gap_eV": 0.9, "stable_charges": [0], "transition_levels": []}, "ground_state": {"method": "r²SCAN+rVV10", "program": "our DFT code", "energy_above_hull_meV_per_atom": 100, "magnetic_order": "none"}, "notes_on_the_results": {"notes": ["VASP then ran HSE06 on one of the defect's structures and on the perfect cell, with the atoms held. Those are the states that were stable in r²SCAN or might become so, and the hybrid hasn't tested any other charge. The valence-band top is the perfect cell's highest level, moved by r²SCAN's step from its k-point to the true top, and the gap of 0.9 eV is HSE06's by our DFT code. These values leave out spin–orbit coupling, which narrows the ground state's gap by 0.11 eV.", "The defect is neutral at every Fermi level, with no level found in the gap. No positive state was found to be stable in the gap. No negative state was found to be stable in the gap.", "Counting from the valence-band top, the study from r²SCAN+rVV10's energies, in the same gap, has no level in the gap.", "At a charge of 0, it has 3 In at 2.63 Å, where Te had 3 In at 2.80 Å.", "The remaining notes are on the crystal's structure and ground state.", "The crystal's relaxation moved far from the starting structure."], "on_the_method": {"known_error": "This sort of defect wasn't checked systematically, but donors' levels deeper than 0.1 eV were 0.3 eV from measured ones on average, and anion vacancies' 0.5 eV."}}, "run_times": {"this_property": ["Our DFT code, r²SCAN single point, 2 runs (6 atoms): 5 s (256 k-points) and 7 s (64 k-points) on 4 vCPUs (AMD EPYC).", "Our DFT code, r²SCAN single point with band energies, 2 runs (6 atoms, 128 k-points): 5 s (bands at 3 k-points) and 8 s (bands at 89 k-points) on 4 vCPUs (AMD EPYC).", "Our DFT code, HSE06 single point with band energies (6 atoms, 100 k-points, bands at 1 k-point): 41 s on 16 vCPUs (AMD EPYC).", "Our DFT code, r²SCAN single point with band energies (6 atoms, 98 k-points, bands at 4 k-points): 6 s on 4 vCPUs (AMD EPYC).", "Our DFT code, r²SCAN DFPT Γ-point phonons, permittivity and Born charges with their ground state (6 atoms, 256 k-points, further k-points of its own for the field's response): 70 s on 16 vCPUs (AMD EPYC).", "pydefect, finite-size charge corrections, 12 runs: 3 to 4 s each on 4 vCPUs (AMD EPYC), summing to 37 s.", "Its runs, timed or not, include those on the perfect crystal, and the semilocal search for the defect's structures."]}}